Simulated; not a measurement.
{"title": "Cl* + H* → HCl(g), at the two atoms of one dimer (Si–Cl and Si–H) on otherwise H-covered Si(001)-2×1, strained by −1.5% in its plane", "sort": "recombinative desorption", "process": "epitaxy on Si from the vapour, or its doping, pretreatment or contamination", "equation": "Cl* + H* → HCl(g)", "surface": "H-covered Si(001)-2×1, strained by −1.5% in its plane: rows of dimers, eight to a cell. Each dangling bond bears H, except at the reacting site. The site is the two atoms of one dimer (Si and Si), of which the first bears Cl and the second H. In the equation, * marks a group on the surface.", "series": [{"series": "recombinative desorption, as the strain changes (reaction: Cl* + H* → HCl(g); crystal: Si; face: (001)-2×1; cover of the other sites: H; at the two atoms of one dimer (Si–Cl and Si–H))", "what_changes": "the strain", "here": "strained by −1.5% in its plane"}, {"series": "recombinative desorption, as the reaction changes (crystal: Si; face: (001)-2×1; cover of the other sites: H; site: the two atoms of one dimer; strain: strained by −1.5% in its plane)", "what_changes": "the reaction", "here": "Cl* + H* → HCl(g), at the two atoms of one dimer (Si–Cl and Si–H)"}, {"series": "recombinative desorption, as the cover of the other sites changes (reaction: Cl* + H* → HCl(g); crystal: Si; face: (001)-2×1; strain: strained by −1.5% in its plane; at the two atoms of one dimer (Si–Cl and Si–H))", "what_changes": "the cover of the other sites", "here": "H"}, {"series": "recombinative desorption, as the crystal changes (reaction: Cl* + H* → HCl(g); face: (001)-2×1; cover of the other sites: H; site: the two atoms of one dimer; strain: strained by −1.5% in its plane)", "what_changes": "the crystal", "here": "Si, at the two atoms of one dimer (Si–Cl and Si–H)"}, {"series": "recombinative desorption, as the site changes (reaction: Cl* + H* → HCl(g); crystal: Si; face: (001)-2×1; cover of the other sites: H; strain: strained by −1.5% in its plane)", "what_changes": "the site", "here": "at the two atoms of one dimer (Si–Cl and Si–H)"}], "method": {"slab": "The slab has 7 atomic layers, and was built, before its strain, at the bulk's r²SCAN+rVV10 lattice constants. Its lowest two layers are held, as is the underside's ending of H. The top's reconstruction and cover were chosen, and weren't tested against others. For this record DFT relaxed all but the 64 held atoms of the slab's 160 (Si₁₁₂H₄₇Cl), in a periodic cell of 15.14 by 15.14 Å at 90° (2.29 nm²) that is 25 Å high.", "dft": "Plane-wave PAW DFT in our DFT code, with a cutoff of 510 eV (around which the plane waves fade out), the single k-point (0.25, 0.25), Gaussian smearing of 0.02 eV and a dipole correction. Each gas is one molecule in a box, at the same cutoff. Structures were converged on r²SCAN+rVV10's own forces, to 0.03 eV/Å unless a doubt says otherwise, by our optimiser, in which a learned potential only chooses the next point. Each energy is then a single point with a search for lower electronic states, magnetic ones included. The values in HSE06-D3(BJ), rev-vdW-DF2, RPBE and ωB97M-V are such single points on r²SCAN+rVV10's structures, and not those methods' own minima or saddles. RPBE has no dispersion term, so can put a state that dispersion binds, as it does a large adsorbed molecule, far too high.", "search": "Paths were searched with the potential PET-MAD (PET-MAD-S 1.6, learned from r²SCAN without spin), with D3(BJ) added. From 3 choices of reacting atoms it relaxed 95 poses with the bonds half made, tried to climb from 3 of them to saddles, and drove the bonds from 10 other starts, and found 10 paths, repeats included. One of the lowest paths was then tried in DFT. Each saddle has a negative curvature in DFT, and was followed down on both sides. A lower path, or another reaction altogether, may exist.", "clusters": "A value “on a cluster” is the slab's in ωB97M-V, plus the named method's less ωB97M-V's on H13ClSi9, which is cut from each structure around the reacting atoms, with H on its 12 cut bonds. A gas is its own cluster. Those runs are our DFT code's, all-electron and scalar-relativistic, with the functionals in x2c-TZVPPall with added diffuse functions, and with no counterpoise correction. CCSD(T) is on restricted Hartree–Fock orbitals, with a frozen core and frozen natural orbitals, in x2c-TZVPPall, and MP2 adds the step to x2c-QZVPPall with diffuse functions, without extrapolating. Whatever the cluster leaves out, such as most of a molecule's binding by dispersion, stays the hybrid's. As a test of the cut, the change from r²SCAN+rVV10 to ωB97M-V in the barrier differs by 0.01 eV between cluster and slab, or 0% of that value.", "zero_point_terms": "They are harmonic, from the vibrations of 8 atoms at and around the reacting bonds, with all the others held. Each is for r²SCAN+rVV10's own states, and needn't suit a method whose value is between others."}, "known_errors": ["This sort of step missed our check against measurements. Against 6 measured barriers to the desorption of H₂ from Si, Ge and diamond, and of HCl and HBr from Ge, with zero-point terms added and the lowest of our mechanisms for each, r²SCAN+rVV10 was off by 0.33 eV on average (15% of their mean size), and too high in 4. On the same structures the error was 0.34 eV (15%) in HSE06-D3(BJ), 0.43 eV (19%) in rev-vdW-DF2, 0.49 eV (21%) in RPBE. Of 8 differences over 0.3 eV between those cases, r²SCAN+rVV10 had the right sign in 8, and was off by 0.63 eV (39%) on average. Most of the references rest on desorption peaks with an assumed prefactor, and are uncertain by about 15%. The largest misses, on diamond, are each for one mechanism. ", "In 94 random steps of this kind, a second search with two to four times the tries found a path more than 0.1 eV lower, or one with no barrier, in 6, where barriers averaged 1.0 eV. Six slower ones hadn't ended, and neither search can find a mechanism that wasn't among its routes.", "On our structures, mostly of non-metals, VASP's single points repeated 133 of r²SCAN+rVV10's barriers to 0.008 eV on average (1% of their mean size), and 159 reaction energies to 0.012 eV (1%). A finer k-mesh moved such values by under 0.01 eV on average (under 1%), and by 0.17 eV at most.", "Energies are electronic ones, extrapolated to no smearing, with no zero-point, thermal or entropy terms and no spin–orbit coupling. They hold for this slab and coverage, and the slab's size wasn't varied for this case."], "doubts": ["Some of these results are doubtful; see the notes after them."], "reacting_bonds": {"site_and_mechanism": "the two groups join and leave", "bonds_to_form": ["Cl160–H159"], "bonds_to_break": ["Si12–H159"], "pairs_that_the_search_drew_together": ["Si11–H159"], "bonds_free_to_break_or_stay": ["Si11–Cl160"]}, "outcome": "One saddle was found on the path. The path's largest rise is from the surface before the step to the products apart.", "values": [{"quantity": "barrier", "definition": "The energy of the saddle less that of the surface before the step.", "eV": {"r²SCAN+rVV10": 2.81, "CCSD(T) on a cluster": 2.82, "HSE06-D3(BJ)": 2.72, "rev-vdW-DF2": 2.56, "RPBE": 2.52, "ωB97M-V": 2.84}, "agreement": "The slab's 4 methods with dispersion span 0.28 eV, or 10% of r²SCAN+rVV10's value.", "zero_point_term_to_add_eV": {"r²SCAN+rVV10": -0.05}}, {"quantity": "reverse barrier", "definition": "The energy of the saddle less that of the path's end.", "eV": {"r²SCAN+rVV10": 0.01, "CCSD(T) on a cluster": 0.0, "HSE06-D3(BJ)": 0.01, "rev-vdW-DF2": 0.02, "RPBE": 0.0, "ωB97M-V": 0.0}, "agreement": "The slab's 4 methods with dispersion span 0.02 eV.", "zero_point_term_to_add_eV": {"r²SCAN+rVV10": -0.01}}, {"quantity": "largest rise", "definition": "Each method's own largest rise from one state to a later one, between the reactants and the products, among the states that it calculated. In r²SCAN+rVV10 it's from the surface before the step to the products apart.", "eV": {"r²SCAN+rVV10": 3.07, "CCSD(T) on a cluster": 3.06, "HSE06-D3(BJ)": 3.03, "rev-vdW-DF2": 2.81, "RPBE": 2.52, "ωB97M-V": 3.17}, "agreement": "The slab's 4 methods with dispersion span 0.36 eV, or 12% of r²SCAN+rVV10's value.", "zero_point_term_to_add_eV": {"r²SCAN+rVV10": -0.08}}, {"quantity": "reaction energy", "definition": "The energy of the products apart less that of the surface before the step. It's negative where the step releases energy. The surface after is the lowest of 3 relaxed forms.", "eV": {"r²SCAN+rVV10": 3.07, "CCSD(T) on a cluster": 3.06, "HSE06-D3(BJ)": 3.03, "rev-vdW-DF2": 2.81, "RPBE": 2.48, "ωB97M-V": 3.17}, "agreement": "The slab's 4 methods with dispersion agree on the sign, and span 0.36 eV, or 12% of r²SCAN+rVV10's value. RPBE, without dispersion, has the same sign as r²SCAN+rVV10.", "zero_point_term_to_add_eV": {"r²SCAN+rVV10": -0.08}}, {"quantity": "reaction energy before anything leaves", "definition": "The energy of the path's end less that of the surface before the step.", "eV": {"r²SCAN+rVV10": 2.8, "CCSD(T) on a cluster": 2.82, "HSE06-D3(BJ)": 2.71, "rev-vdW-DF2": 2.54, "RPBE": 2.52, "ωB97M-V": 2.83}, "agreement": "The slab's 4 methods with dispersion agree on the sign, and span 0.29 eV, or 10% of r²SCAN+rVV10's value. RPBE, without dispersion, has the same sign as r²SCAN+rVV10.", "zero_point_term_to_add_eV": {"r²SCAN+rVV10": -0.04}}, {"quantity": "desorption energy of what leaves", "definition": "The energy of the products apart less that of the path's end. It includes the surface's relaxation afterwards, and no barrier to it was searched for.", "eV": {"r²SCAN+rVV10": 0.27, "CCSD(T) on a cluster": 0.24, "HSE06-D3(BJ)": 0.32, "rev-vdW-DF2": 0.27, "RPBE": -0.05, "ωB97M-V": 0.34}, "agreement": "The slab's 4 methods with dispersion agree on the sign, and span 0.07 eV, or 26% of r²SCAN+rVV10's value. RPBE, without dispersion, has the opposite sign to r²SCAN+rVV10.", "zero_point_term_to_add_eV": {"r²SCAN+rVV10": -0.04}}], "rate_constants": {"about": "log₁₀ of rates in s⁻¹ over one saddle at one site, by harmonic transition-state theory. Each takes its method's energies, and r²SCAN+rVV10's quantum vibrations of the atoms that the zero-point terms cover, with those under 50 cm⁻¹ raised to that. The spread is that of the methods with dispersion. It isn't the whole error, since tunnelling, other paths, anharmonic motion and the other atoms' entropy are left out. None is given where a barrier is too low for the theory, or from a molecule that the method binds by under 3kT. They haven't been checked against measurements, and aren't rates of growth or etching.", "tables": [{"of": "From the surface before the step over the saddle. The products lie above this saddle, so the whole step can be far slower.", "rates": [{"celsius": 400, "log10_per_second": {"r²SCAN+rVV10": -6.4, "CCSD(T) on a cluster": -6.4, "HSE06-D3(BJ)": -5.7, "rev-vdW-DF2": -4.4, "RPBE": -4.1, "ωB97M-V": -6.5}, "spread_in_decades": 2.1}, {"celsius": 600, "log10_per_second": {"r²SCAN+rVV10": -1.5, "CCSD(T) on a cluster": -1.5, "HSE06-D3(BJ)": -1.0, "rev-vdW-DF2": 0.0, "RPBE": 0.2, "ωB97M-V": -1.6}, "spread_in_decades": 1.6}, {"celsius": 800, "log10_per_second": {"r²SCAN+rVV10": 1.6, "CCSD(T) on a cluster": 1.5, "HSE06-D3(BJ)": 2.0, "rev-vdW-DF2": 2.8, "RPBE": 3.0, "ωB97M-V": 1.5}, "spread_in_decades": 1.3}, {"celsius": 1000, "log10_per_second": {"r²SCAN+rVV10": 3.7, "CCSD(T) on a cluster": 3.6, "HSE06-D3(BJ)": 4.0, "rev-vdW-DF2": 4.7, "RPBE": 4.8, "ωB97M-V": 3.6}, "spread_in_decades": 1.1}]}]}, "notes": ["HSE06-D3(BJ)'s values are less sure, since the program warned of the saddle, the path's end and the surface after the step (dispersion reference change)."], "states": {"about": "All of these are r²SCAN+rVV10's, unless a key names another method. An atom's number is its place in the cell, and a bonded neighbour is any atom within about 1.3 times the sum of the covalent radii, which at a saddle can be a mere contact. Energies count from the surface before the step, with any arriving gas far away. An imaginary wavenumber is from DFT's curvature along a direction that the optimiser's model gave, so its size is a lower limit. Stiff vibrations are the harmonic ones above 1300 cm⁻¹, of the atoms around the reacting bonds alone. Bader's charges are left out where their basins were doubtful, and on a slab with covalent bonds between like atoms, where their signs can mislead. Löwdin's are on another scale, and are too positive by the electrons that their orbitals miss, as their mean shows. A slab's gap and edges are those of the whole thin slab at its k-points, surface states and underside included, so they aren't the material's own. Those points omit Γ, so they can overstate even the slab's gap, and serve only to compare states. Where a molecule has no bound empty level, its LUMO is a state of its box. The dipole is the whole cell's, and is positive where its positive end is on top.", "in_order": [{"state": "the surface before the step", "is": "a minimum", "energy_eV": 0.0, "lengths_Å": {"Cl160–H159": 3.75, "Si12–H159": 1.49, "Si11–H159": 3.26, "Si11–Cl160": 2.08}, "stiff_vibrations_per_cm": [2165], "bonded_neighbours_Å": {"Si11": "Cl160 2.08, Si27 2.34, Si23 2.34, Si12 2.40", "Si12": "H159 1.49, Si28 2.34, Si24 2.34, Si11 2.40", "H159": "Si12 1.49", "Cl160": "Si11 2.08"}, "loewdin_charges_e": {"Si11": 0.37, "Si12": 0.14, "H159": -0.04, "Cl160": -0.25, "mean of all atoms": 0.04}, "gap_eV": {"r²SCAN+rVV10": 1.92, "HSE06-D3(BJ)": 2.4}, "band_edges_from_the_vacuum_eV": {"r²SCAN+rVV10": {"highest_filled": -5.39, "lowest_empty": -3.47}, "HSE06-D3(BJ)": {"highest_filled": -5.65, "lowest_empty": -3.25}}, "dipole_e_Å": 0.1}, {"state": "the path's start", "is": "a minimum", "energy_eV": 0.0, "lengths_Å": {"Cl160–H159": 3.76, "Si12–H159": 1.49, "Si11–H159": 3.26, "Si11–Cl160": 2.08}}, {"state": "the saddle", "is": "a saddle", "energy_eV": 2.81, "lengths_Å": {"Cl160–H159": 1.28, "Si12–H159": 3.93, "Si11–H159": 3.18, "Si11–Cl160": 2.92}, "angles_deg": {"Si12–H159–Cl160": 91, "Si11–Cl160–H159": 89}, "imaginary_wavenumber_per_cm": 125, "stiff_vibrations_per_cm": [2911], "bonded_neighbours_Å": {"Si11": "Si27 2.32, Si23 2.32, Si12 2.34", "Si12": "Si11 2.34, Si24 2.38, Si28 2.38", "H159": "Cl160 1.28", "Cl160": "H159 1.28"}, "loewdin_charges_e": {"Si11": 0.25, "Si12": -0.18, "H159": 0.29, "Cl160": -0.08, "mean of all atoms": 0.04}, "gap_eV": {"r²SCAN+rVV10": 1.46, "HSE06-D3(BJ)": 1.87}, "dipole_e_Å": 0.34}, {"state": "the path's end", "is": "a minimum", "energy_eV": 2.8, "lengths_Å": {"Cl160–H159": 1.29, "Si12–H159": 4.26, "Si11–H159": 3.12, "Si11–Cl160": 2.9}, "stiff_vibrations_per_cm": [2812], "bonded_neighbours_Å": {"Si11": "Si27 2.32, Si23 2.32, Si12 2.34", "Si12": "Si11 2.34, Si24 2.38, Si28 2.38", "H159": "Cl160 1.29", "Cl160": "H159 1.29"}, "loewdin_charges_e": {"Si11": 0.26, "Si12": -0.17, "H159": 0.28, "Cl160": -0.08, "mean of all atoms": 0.04}, "gap_eV": {"r²SCAN+rVV10": 1.45, "HSE06-D3(BJ)": 1.87}, "dipole_e_Å": 0.26}, {"state": "the surface after the step", "is": "a minimum", "bonded_neighbours_Å": {"Si11": "Si12 2.31, Si23 2.37, Si27 2.37", "Si12": "Si11 2.31, Si28 2.31, Si24 2.31"}, "loewdin_charges_e": {"Si11": -0.14, "Si12": 0.24, "mean of all atoms": 0.04}, "gap_eV": {"r²SCAN+rVV10": 1.25, "HSE06-D3(BJ)": 1.65}, "band_edges_from_the_vacuum_eV": {"r²SCAN+rVV10": {"highest_filled": -5.2, "lowest_empty": -3.96}, "HSE06-D3(BJ)": {"highest_filled": -5.4, "lowest_empty": -3.75}}, "dipole_e_Å": 0.16}, {"state": "the leaving gas", "is": "a molecule of HCl", "lengths_Å": {"Cl160–H159": 1.28}, "stiff_vibrations_per_cm": [2973], "bonded_neighbours_Å": {"H159": "Cl160 1.28", "Cl160": "H159 1.28"}, "loewdin_charges_e": {"H159": 0.28, "Cl160": -0.19, "mean of all atoms": 0.05}, "homo_lumo_gap_eV": {"r²SCAN+rVV10": 7.77, "HSE06-D3(BJ)": 8.29}}]}, "structures": {"about": "Positions in Å of the reacting groups and the atoms that hold them, with the vacuum along +z. The slab is periodic in its plane, so two bonded atoms may be printed a cell apart. The minima and saddles are r²SCAN+rVV10's.", "the path's start": "Si11 8.27 7.57 15.05; Si12 10.67 7.57 15.09; Si23 7.67 5.67 13.84; Si24 11.26 5.68 13.86; Si27 7.67 9.48 13.84; Si28 11.26 9.47 13.86; H159 11.19 7.57 16.49; Cl160 7.46 7.57 16.98", "the saddle": "Si11 8.62 7.57 14.70; Si12 10.86 7.57 15.38; Si23 7.68 5.65 13.82; Si24 11.25 5.76 13.89; Si27 7.67 9.51 13.84; Si28 11.25 9.39 13.90; H159 7.78 6.37 17.51; Cl160 7.12 7.43 17.20", "the path's end": "Si11 8.63 7.57 14.72; Si12 10.87 7.57 15.39; Si23 7.69 5.65 13.79; Si24 11.25 5.76 13.89; Si27 7.67 9.50 13.85; Si28 11.24 9.39 13.90; H159 7.29 5.91 16.99; Cl160 7.15 7.18 17.18"}, "notes_on_the_results": {"doubts": ["At the saddle none of the step's own bonds is clearly forming or breaking: each is either well beyond a bond's length or little changed by the unstable mode, in which H159 moves most. So it's either a very loose saddle or that of another motion on the way, such as a group's turning. Values that rest on it are this path's, and a better path may lie lower."]}, "run_times": ["relaxations with the learned potential PET-MAD and D3(BJ) (160 atoms): 31 s on 8 vCPUs (Intel Xeon).", "search for the step's paths with the learned potential PET-MAD and D3(BJ) (160 atoms): 1,424 s on 16 vCPUs (Intel Xeon).", "r²SCAN+rVV10 relaxation in our DFT code, with the learned potential PET-MAD choosing the steps, 4 runs (158 to 160 atoms): 73 to 94 s each on 16 vCPUs (AMD EPYC).", "r²SCAN+rVV10 single point in our DFT code, with a search for lower electronic states, 8 runs (158 to 160 atoms): 160 to 365 s each on 16 vCPUs (AMD EPYC).", "r²SCAN+rVV10 search for saddles and their ends in our DFT code, with the learned potential PET-MAD choosing the steps (160 atoms): 1,351 s on 16 vCPUs (AMD EPYC).", "r²SCAN+rVV10 relaxation of a molecule in our DFT code, with the learned potential PET-MAD choosing the steps (2 atoms): 31 s on 8 vCPUs (AMD EPYC).", "r²SCAN+rVV10 single point of a molecule in our DFT code, with a search for lower electronic states (2 atoms): 73 s on 8 vCPUs (Intel Xeon).", "rev-vdW-DF2 single point of a molecule in our DFT code, with a search for lower electronic states (2 atoms): 47 s on 8 vCPUs (Intel Xeon).", "RPBE single point of a molecule in our DFT code, with a search for lower electronic states (2 atoms): 9 s on 8 vCPUs (AMD EPYC).", "HSE06-D3(BJ) single point of a molecule in our DFT code, with a search for lower electronic states (2 atoms): 14 s on 8 vCPUs (AMD EPYC).", "ωB97M-V single point of a molecule in our DFT code, with a search for lower electronic states (2 atoms): 39 s on 8 vCPUs (AMD EPYC).", "rev-vdW-DF2 single point in our DFT code, with a search for lower electronic states (160 atoms): 117 s on 16 vCPUs (AMD EPYC).", "RPBE single point in our DFT code, with a search for lower electronic states (160 atoms): 44 s on 16 vCPUs (AMD EPYC).", "HSE06-D3(BJ) single point in our DFT code, with a search for lower electronic states (160 atoms): 20 s on one H200.", "ωB97M-V single point in our DFT code, with a search for lower electronic states (160 atoms): 59 s on one H200.", "rev-vdW-DF2 single points on 3 structures in our DFT code, with a search for lower electronic states (160 atoms): 309 s on 16 vCPUs (AMD EPYC).", "RPBE single points on 3 structures in our DFT code, with a search for lower electronic states (160 atoms): 227 s on 16 vCPUs (AMD EPYC).", "HSE06-D3(BJ) single points on 3 structures in our DFT code, with a search for lower electronic states (160 atoms): 70 s on one H200.", "ωB97M-V single points on 3 structures in our DFT code, with a search for lower electronic states (160 atoms): 188 s on one H200.", "r²SCAN+rVV10 force constants by finite differences in our DFT code, 4 runs (158 to 160 atoms): 575 to 971 s each on 16 vCPUs (AMD EPYC, Intel Xeon).", "r²SCAN+rVV10 force constants by finite differences in our DFT code (2 atoms): 31 s on 8 vCPUs (AMD EPYC).", "single points of a molecule or a capped cluster in HSE06-D3(BJ), ωB97M-V, r²SCAN+rVV10, in a triple-zeta basis, in our DFT code, 5 runs (2 to 23 atoms): 5 to 49 s each on 8 vCPUs (AMD EPYC, Intel Xeon).", "CCSD(T) of a molecule or a capped cluster in a triple-zeta basis, with MP2 in a quadruple-zeta one, in our DFT code, 4 runs (21 to 23 atoms): 111 to 637 s each on 32 vCPUs (AMD EPYC, Intel Xeon).", "CCSD(T) of a molecule or a capped cluster in a triple-zeta basis, with MP2 in a quadruple-zeta one, in our DFT code (2 atoms): 9 s on 8 vCPUs (AMD EPYC)."]}